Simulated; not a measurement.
{"formula": "CoCl2", "space_group": "I-43m", "property": "magnetic ground state among collinear orders", "method": {"name": "r²SCAN+U+rVV10 (U = 2.3 eV on Co)", "program": "dft", "known_error": "On oxides and halides with a U in our tests, it told rightly whether a magnet has a net moment or is an antiferromagnet in 158 of 184, missed measured ordered moments by 0.3 μB on average, and gave an order to 10 of 11 that really have none. Its competing phases and elements may have used any of our builds. Put on one zero, their energies agreed within 0.13 meV per atom in nine of ten, but about one magnetic run in fifty ended in another state."}, "notes": ["The moments are spins alone, and a site's is that within a sphere whose radius is about 0.4 of its atom's shortest bond.", "In our tests on five chlorides and bromides, the gap in r²SCAN with a U was up to 1.5 eV too narrow."], "caution": "Some of these results are doubtful; see the notes after them.", "values": {"magnetic_order": "antiferromagnetic", "kind_of_order_is_decided_in_this_method": true, "net_moment_μB_per_formula_unit": 0.0, "site_moments_μB": {"Co": [2.57, -2.57]}, "list_of_orders": [{"order": "the ground state's order (spins opposed in all of the Co–Co pairs at 3.71 Å, none at 5.25 Å and all at 7.42 Å)", "energy_meV_per_magnetic_atom": -24}, {"order": "spins opposed in 2/3 of the Co–Co pairs at 3.71 Å, 1/3 at 5.25 Å and 1/3 at 7.42 Å", "energy_meV_per_magnetic_atom": -15.6}, {"order": "spins opposed in 2/3 of the Co–Co pairs at 3.71 Å, none at 5.25 Å and none at 7.42 Å", "energy_meV_per_magnetic_atom": -15.3}, {"order": "spins opposed in half of the Co–Co pairs at 3.71 Å, all at 5.25 Å and all at 7.42 Å", "energy_meV_per_magnetic_atom": -12.5}, {"order": "parallel spins", "energy_meV_per_magnetic_atom": 0}]}, "structure": {"cell": {"a": 10.483}, "sites": [["Co", "12d", 0.25, 0.5, 0], ["Cl", "24g", 0.1288, 0.1288, 0.3741]], "relaxed_in": "r²SCAN+U+rVV10 (U = 2.3 eV on Co)", "starting_structure": "a calculated one from the Open Quantum Materials Database"}, "ground_state": {"method": "r²SCAN+U+rVV10", "program": "dft", "energy_above_hull_meV_per_atom": 107}, "notes_on_the_results": {"notes": ["By their coarse meshes of k-points, the list's energies can be several meV off.", "The crystal lies 107 meV per atom above another structure of this formula, a measured one (COD 1011293) in space group R-3m.", "Spins are opposed in all of the Co–Co pairs at 3.71 Å and in none at 5.24 Å.", "This is the lowest state found from ten collinear starts. The list's distances and energies, per Co, are from rougher runs with fewer k-points, on the structure relaxed from parallel spins. With the two compared states relaxed and with the full k-points, this state lies 24 meV per Co below parallel spins. The list leaves out further states, from −12.2 up.", "The electrons with a U may settle in several states, and this is the lowest that a search found in this cell."]}}